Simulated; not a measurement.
{"formula": "Y2TeSe", "space_group": "R3m", "property": "relaxed structure and formation energy", "method": {"name": "r²SCAN+rVV10", "program": "dft", "known_error": "On compounds with a large volume per atom in our tests, it missed measured formation enthalpies by 0.06 eV per atom and volumes by 1.7% on average. Its competing phases and elements may have used one too. Put on one zero, their energies agreed within 0.13 meV per atom in nine of ten, but about one magnetic run in fifty ended in another state."}, "notes": ["A learned potential took the relaxation's first steps, and DFT finished it. No distortion of lower symmetry was looked for, except any that an order of spins or orbitals brings, so the crystal may be unstable against one.", "The values with spin–orbit coupling rest on a further run, with no atom moved. All the others leave it out.", "The hull is built from a list of measured and predicted phases of these elements, in the same method. Most of those were relaxed by a learned potential and then loosely by DFT, which in a few left the potential's cell as it was.", "In our tests the cohesive energies of 22 transition metals missed by 0.4 eV per atom on average, and a compound carries its elements' errors in proportion.", "The states at the Fermi level are averaged over about 0.1 eV.", "A label such as Y1 counts that element's sites, in the structure's order.", "The formation energy is relative to hcp Y (ferromagnetic in r²SCAN+rVV10, unlike the real metal; the moments lower that metal by about 40 meV per Y atom), trigonal Te and trigonal Se."], "structure": {"cell": {"a": 4.091, "c": 21.738}, "sites": [["Y", "3a", 0, 0, 0], ["Y", "3a", 0, 0, 0.1876], ["Te", "3a", 0, 0, 0.4261], ["Se", "3a", 0, 0, 0.5963]], "relaxed_in": "r²SCAN+rVV10", "before_relaxation": {"source": "a calculated one from the Alexandria database", "space_group": "R3m", "cell": {"a": 4.111, "c": 21.882}, "sites": [["Y", "3a", 0, 0, 0], ["Y", "3a", 0, 0, 0.1873], ["Te", "3a", 0, 0, 0.4261], ["Se", "3a", 0, 0, 0.5956]]}}, "values": {"formation_energy_eV_per_atom": -1.835, "energy_above_hull_meV_per_atom": 15, "cohesive_energy_eV_per_atom": 5.31, "band_gap_eV": 0.0, "states_at_fermi_level_per_eV_per_atom": 0.1, "unenhanced_sommerfeld_coefficient_mJ_per_K2_per_mol_of_atoms": 0.23, "density_g_per_cm3": 6.08, "volume_Å3_per_atom": 26.26, "magnetic_order": "none", "formation_energy_with_spin_orbit_eV_per_atom": -1.83, "band_gap_with_spin_orbit_eV": 0.0, "states_at_fermi_level_with_spin_orbit_per_eV_per_atom": 0.1, "dimensions_of_bonding": 3, "is_polar": true, "nearest_neighbours_Å": {"Y–Se": 2.81, "Y–Te": 3.11}, "neighbours": {"Y1": "3 Se at 2.81 Å and 3 Te at 3.11 Å [YSe₃Te₃ octahedron, angles 82 to 93°]", "Y2": "3 Se at 2.88 Å and 3 Te at 3.14 Å [YSe₃Te₃ trigonal prism]", "Te": "6 Y (3 at 3.11 and 3 at 3.14 Å)", "Se": "6 Y (3 at 2.81 and 3 at 2.88 Å)"}, "shortest_distances_of_other_pairs_Å": {"Y–Y": 3.95}, "lowest_mixture_of_other_formulas": [{"formula": "Y4TeSe3", "space_group": "P6_3/mmc", "share_of_atoms": 0.667, "formation_energy_eV_per_atom": -1.94, "structure_is_from": "Alexandria"}, {"formula": "YTe", "space_group": "P6_3/mmc", "share_of_atoms": 0.333, "formation_energy_eV_per_atom": -1.578, "structure_is_by_analogy": true}], "energy_above_that_mixture_meV_per_atom": -15}, "notes_on_the_results": {"notes": ["Through its 3 Te and 3 Se, each Y shares a face with 1 Y, edges with 9 Y, and corners with 9 Y (Y–Se/Te–Y 136 to 178°).", "The crystal lies 15 meV per atom above another structure of this formula, one built by analogy with a form of Y₂CTe, in space group P6_3/mmc. That structure has a formation energy of −1.850 eV per atom and 26.2 Å³ per atom, and is listed with 8 atoms in its primitive cell. On its own mesh of k-points, that structure's gap is zero in r²SCAN+rVV10.", "The YTe in the mixture lies 35 meV per atom below a measured form, which is in space group Fm-3m (COD 9008769).", "The relaxed crystal is itself among the listed phases, one from Alexandria.", "No lower state came from starting with parallel spins.", "It has no gap, as the valence and conduction bands overlap, by at least 0.33 eV.", "With spin–orbit coupling it has no gap, as the valence and conduction bands overlap by at least 0.34 eV. Without it there is none, as they overlap by at least 0.33 eV. The two overlaps come from different k-points, so a change in them needn't all be the coupling's."]}, "run_times": {"relaxation_and_ground_state": ["The learned potential PET-MAD, first guess at the structure, which DFT may not use (4 atoms): 8 s on 4 vCPUs (AMD EPYC).", "r²SCAN+rVV10 single point, 4 runs (4 atoms): from 4 s (392 k-points, light settings) to 13 s (392 k-points, spin-polarised, light settings) on 4 vCPUs, summing to 32 s.", "r²SCAN+rVV10 relaxation (4 atoms, 392 k-points, 5 steps): 15 s on 4 vCPUs (Intel Xeon Platinum 8259CL).", "r²SCAN+rVV10 relaxation (4 atoms, 2,048 k-points, 4 steps): 13 s on 16 vCPUs (AMD EPYC).", "r²SCAN+rVV10 single point with band energies, 4 runs (4 atoms, 500 k-points): from 6 s (bands at 25 k-points) to 26 s (bands at 740 k-points) on 4 vCPUs, summing to 57 s.", "r²SCAN+rVV10 single point with density of states (4 atoms, 1,372 k-points): 24 s on 4 vCPUs (Intel Xeon Platinum 8259CL).", "r²SCAN+rVV10+SOC single point with density of states (4 atoms, 1,372 k-points): 38 s on 4 vCPUs (Intel Xeon 6975P-C).", "r²SCAN+rVV10+SOC single point with band energies (4 atoms, 1,372 k-points, bands at 12 k-points): 34 s on 4 vCPUs (Intel Xeon 6975P-C).", "Together these used 17 vCPU-minutes."]}}